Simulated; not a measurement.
{"material": "V₃Rh on O-terminated diamond(001)", "family": "contacts to diamond", "design": {"semiconductor": "diamond", "face": "(001)", "contact": "V3Rh", "termination": "O"}, "name": "V₃Rh on O-terminated diamond(001)", "semiconductor": "diamond", "semiconductor_face": "(001)", "contact": "V3Rh", "contact_structure": "relaxed from COD 1538188", "contact_space_group": "Pm-3n", "spin": "none, so any magnetic order is left out", "terminating_element": "O", "segregated_element": null, "method": "Periodic cells of alternating semiconductor and contact, each with two interfaces and its own orientation of the contact, which takes the strain. The learned potential PET-MAD chose each cell's endings and arrangement. Our DFT code then relaxed all but the semiconductor's middle in r²SCAN (PAW, 480 eV). A barrier joins r²SCAN's Fermi level to the bulk's HSE06 band edges through the electrostatic potential in that middle, with spin–orbit coupling in the valence edge. It and the interface energy are means of the cell's two interfaces. The interface energy is against the bulk semiconductor and the strained contact, whose strain energy is the learned potential's, at the chemical potentials given, which are in the middle of any range that is left free, and against the pure element for any added atoms. That with no reservoir has each cell at the potentials that favour it least, of those that the two crystals allow. A relaxation has settled once its forces are under 0.12 eV/Å and the next step promises under 0.03 eV, or once they are under 0.35 eV/Å and two steps have gained under 0.03 eV.", "check_against_measurements": {"summary": "This method failed its comparison with measurements on such contacts. Against published hole barriers of 38 contacts on bare or terminated diamond, it was 0.62 eV off (root mean square), and 0.31 eV too high on average. The difference between two contacts or terminations was 0.66 eV off, which ties with the 0.67 eV of predicting none. Compounds and interface energies are unchecked. That comparison came before terminated faces were made to keep their order, and a rerun of most of those cases was no better. The calculated gap is 5.30 eV, against a measured 5.47 (as quoted by Baumann and Nemanich, Journal of Applied Physics 83, 2072, 1998). So these values are this method's, and aren't known to be a real contact's.", "properties": {}}, "notes": ["with one cell, the barrier is that of the arrangement found, and another search could give a different one", "the interface energy includes the added atoms' binding, against their own gas or crystal, so it can be negative", "every interface is clean and at 0 K; the search lets the outer 3 to 4 Å of each crystal mix, which for a reactive metal can take up most or all of the contact, as that may be only 11 Å thick", "the search is short and can miss the lowest arrangement, and the barriers have no image lowering or band bending", "the k-mesh is shifted to leave out the zone's centre, so states at a band's very edge aren't sampled; a negative barrier means that the Fermi level lies in the band, and its size is rough", "VASP supplied the band edges' small steps from the k-mesh to the true extrema, and the spin–orbit shift", "each face has one terminating atom for each of its outer atoms, and the search favoured arrangements that keep that layer on it under the contact"], "electron_barrier_eV": 2.99, "hole_barrier_eV": 2.31, "hse06_band_gap_eV": 5.3, "interface_energy_J_per_m2": -4.51, "interface_energy_with_no_reservoir_J_per_m2": -4.43, "values_are": "means over the cells", "cells_without_a_result": 0, "barrier_standard_error_eV": 0.52, "barrier_standard_error_is": "from the 0.52 eV by which such a contact's cells usually scatter", "chemical_potentials_against_the_elements_eV": {"C": 0.0, "V": -0.24, "Rh": -0.73}, "cells": [{"contact_face": "(100)", "contact_strains_percent": [6.1, 6.1], "area_angstrom2": 25.4, "formula": "C88O8Rh5V16", "electron_barrier_eV": 2.99, "hole_barrier_eV": 2.31, "interface_energy_J_per_m2": -4.51, "k_mesh": [6, 6, 1], "largest_force_eV_per_angstrom": 0.227, "relaxation_settled": true, "thickest_mixed_layer_angstrom": 0.0, "contact_atoms": 21, "contact_atoms_over_3.6_angstrom_from_the_semiconductors": 15, "structure_from_the_learned_potential": {"lattice_angstrom": [[5.035, 0.0, 0.0], [0.0, 5.035, 0.0], [-2.512, -1.254, 33.761]], "species": ["V", "Rh", "V", "V", "V", "O", "O", "O", "O", "C", "C", "C", "C", "C", "C", "C", "C", "C", "C", "C", "C", "C", "C", "C", "C", "C", "C", "C", "C", "C", "C", "C", "C", "C", "C", "C", "C", "C", "C", "C", "C", "C", "C", "C", "C", "C", "C", "C", "C", "C", "C", "C", "C", "C", "C", "C", "C", "C", "C", "C", "C", "C", "C", "C", "C", "C", "C", "C", "C", "C", "C", "C", "C", "C", "C", "C", "C", "C", "C", "C", "C", "C", "C", "C", "C", "C", "C", "C", "C", "C", "C", "C", "C", "C", "C", "C", "C", "O", "O", "O", "O", "V", "V", "V", "Rh", "V", "V", "V", "Rh", "V", "Rh", "V", "V", "V", "V", "V", "Rh"], "cartesian_positions_angstrom": [[2.518, -0.001, -13.016], [2.519, 2.514, -12.109], [5.032, 1.256, -11.764], [5.034, 3.778, -11.765], [2.518, 5.033, -10.802], [1.214, 1.257, -10.159], [1.212, 3.776, -10.157], [3.82, 1.256, -10.156], [3.823, 3.776, -10.155], [0.81, 1.255, -8.832], [0.81, 3.774, -8.83], [4.229, 3.776, -8.829], [4.228, 1.257, -8.83], [3.863, 2.514, -8.021], [1.176, -0.002, -8.018], [1.175, 2.515, -8.025], [3.86, -0.001, -8.017], [2.516, 2.517, -7.208], [2.519, -0.003, -7.203], [0.003, 2.518, -7.033], [0.0, -0.001, -7.036], [2.519, 1.257, -6.278], [2.522, 3.775, -6.278], [5.035, 3.776, -6.181], [5.029, 1.258, -6.181], [1.273, 3.774, -5.342], [3.763, 1.26, -5.334], [1.268, 1.259, -5.341], [3.766, 3.776, -5.336], [1.273, 5.035, -4.447], [3.764, -0.001, -4.446], [1.27, 2.517, -4.446], [3.765, 2.519, -4.444], [2.518, 2.518, -3.561], [2.518, 0.0, -3.561], [0.0, 2.518, -3.561], [0.0, 0.0, -3.561], [2.518, 3.777, -2.67], [2.518, 1.259, -2.67], [0.0, 3.777, -2.67], [0.0, 1.259, -2.67], [3.777, 1.259, -1.78], [3.777, 3.777, -1.78], [1.259, 1.259, -1.78], [1.259, 3.777, -1.78], [3.777, 2.518, -0.89], [3.777, 5.036, -0.89], [1.259, 2.518, -0.89], [1.259, 5.036, -0.89], [0.0, 0.0, 0.0], [0.0, 2.518, 0.0], [2.518, 0.0, 0.0], [2.518, 2.518, 0.0], [0.0, 1.259, 0.89], [0.0, 3.777, 0.89], [2.518, 1.259, 0.89], [2.518, 3.777, 0.89], [1.259, 3.777, 1.78], [1.259, 1.259, 1.78], [3.777, 3.777, 1.78], [3.777, 1.259, 1.78], [1.259, 0.0, 2.67], [1.259, 2.518, 2.67], [3.777, 0.0, 2.67], [3.777, 2.518, 2.67], [2.518, 2.518, 3.561], [2.518, 0.0, 3.561], [5.036, 2.518, 3.561], [5.036, 0.0, 3.561], [0.0, 3.778, 4.447], [0.007, 1.261, 4.441], [2.52, 1.259, 4.455], [2.524, 3.775, 4.45], [1.247, 1.257, 5.337], [3.796, 1.256, 5.334], [3.79, 3.774, 5.34], [1.25, 3.773, 5.334], [3.795, 2.513, 6.225], [1.251, 2.514, 6.222], [1.251, -0.002, 6.222], [3.794, -0.001, 6.227], [2.522, 2.521, 7.064], [2.52, 0.006, 7.069], [0.009, 2.516, 7.163], [0.006, -0.004, 7.158], [2.53, 3.781, 7.92], [2.522, 1.264, 7.921], [0.004, 3.778, 8.083], [-0.002, 1.257, 8.09], [1.347, 3.781, 8.897], [3.696, 1.262, 8.91], [3.701, 3.784, 8.905], [1.341, 1.259, 8.901], [1.712, 0.001, 9.711], [1.704, 2.521, 9.715], [3.327, 5.041, 9.715], [3.334, 2.522, 9.72], [1.302, 2.509, 11.044], [1.315, 5.039, 11.041], [3.726, 5.029, 11.043], [3.742, 2.518, 11.048], [0.007, 3.776, 11.682], [2.518, 2.521, 12.649], [2.519, 5.038, 12.653], [0.004, 1.255, 13.0], [5.037, 3.778, 13.894], [1.291, 1.263, 15.032], [3.749, 1.263, 15.034], [2.519, 3.776, 15.005], [0.005, 3.78, 16.202], [5.038, 1.262, 17.321], [2.521, 0.003, 17.32], [2.52, 2.527, 17.322], [5.041, 3.782, 18.446], [1.292, 1.266, 19.608], [3.751, 1.266, 19.608], [2.522, 3.781, 19.638]]}, "structure_relaxed_in_r2scan": {"lattice_angstrom": [[5.035, 0.0, 0.0], [0.0, 5.035, 0.0], [-2.515, -1.256, 33.805]], "species": ["V", "Rh", "V", "V", "V", "O", "O", "O", "O", "C", "C", "C", "C", "C", "C", "C", "C", "C", "C", "C", "C", "C", "C", "C", "C", "C", "C", "C", "C", "C", "C", "C", "C", "C", "C", "C", "C", "C", "C", "C", "C", "C", "C", "C", "C", "C", "C", "C", "C", "C", "C", "C", "C", "C", "C", "C", "C", "C", "C", "C", "C", "C", "C", "C", "C", "C", "C", "C", "C", "C", "C", "C", "C", "C", "C", "C", "C", "C", "C", "C", "C", "C", "C", "C", "C", "C", "C", "C", "C", "C", "C", "C", "C", "C", "C", "C", "C", "O", "O", "O", "O", "V", "V", "V", "Rh", "V", "V", "V", "Rh", "V", "Rh", "V", "V", "V", "V", "V", "Rh"], "cartesian_positions_angstrom": [[2.516, -0.001, -13.037], [2.518, 2.517, -12.163], [5.035, 1.369, -11.765], [5.035, 3.665, -11.765], [2.517, 5.035, -10.831], [1.209, 1.251, -10.158], [1.209, 3.783, -10.16], [3.824, 1.253, -10.16], [3.825, 3.782, -10.161], [0.808, 1.254, -8.832], [0.808, 3.781, -8.835], [4.23, 3.78, -8.837], [4.229, 1.254, -8.836], [3.855, 2.518, -8.031], [1.179, -0.001, -8.012], [1.177, 2.518, -8.026], [3.858, -0.001, -8.015], [2.517, 2.517, -7.217], [2.52, 0.0, -7.202], [-0.003, 2.516, -7.04], [-0.0, 0.001, -7.027], [2.516, 1.262, -6.283], [2.518, 3.773, -6.284], [5.034, 3.773, -6.18], [5.034, 1.263, -6.176], [1.272, 3.777, -5.34], [3.761, 1.258, -5.339], [1.272, 1.258, -5.338], [3.763, 3.777, -5.339], [1.272, 5.035, -4.449], [3.763, 0.0, -4.449], [1.271, 2.518, -4.451], [3.765, 2.518, -4.451], [2.518, 2.518, -3.561], [2.518, 0.0, -3.561], [0.0, 2.518, -3.561], [0.0, 0.0, -3.561], [2.518, 3.777, -2.67], [2.518, 1.259, -2.67], [0.0, 3.777, -2.67], [0.0, 1.259, -2.67], [3.777, 1.259, -1.78], [3.777, 3.777, -1.78], [1.259, 1.259, -1.78], [1.259, 3.777, -1.78], [3.777, 2.518, -0.89], [3.777, 5.036, -0.89], [1.259, 2.518, -0.89], [1.259, 5.036, -0.89], [0.0, 0.0, 0.0], [0.0, 2.518, 0.0], [2.518, 0.0, 0.0], [2.518, 2.518, 0.0], [0.0, 1.259, 0.89], [0.0, 3.777, 0.89], [2.518, 1.259, 0.89], [2.518, 3.777, 0.89], [1.259, 3.777, 1.78], [1.259, 1.259, 1.78], [3.777, 3.777, 1.78], [3.777, 1.259, 1.78], [1.259, 0.0, 2.67], [1.259, 2.518, 2.67], [3.777, 0.0, 2.67], [3.777, 2.518, 2.67], [2.518, 2.518, 3.561], [2.518, 0.0, 3.561], [5.036, 2.518, 3.561], [5.036, 0.0, 3.561], [0.002, 3.777, 4.444], [0.003, 1.259, 4.444], [2.518, 1.259, 4.455], [2.517, 3.776, 4.456], [1.246, 1.253, 5.34], [3.792, 1.257, 5.336], [3.792, 3.778, 5.337], [1.244, 3.773, 5.341], [3.79, 2.517, 6.223], [1.247, 2.512, 6.228], [1.247, -0.004, 6.232], [3.793, 0.0, 6.228], [2.52, 2.52, 7.068], [2.522, 0.006, 7.07], [-0.001, 2.513, 7.169], [-0.0, -0.002, 7.175], [2.522, 3.78, 7.918], [2.516, 1.264, 7.928], [0.003, 3.771, 8.094], [0.002, 1.258, 8.104], [1.344, 3.78, 8.905], [3.698, 1.255, 8.916], [3.698, 3.774, 8.905], [1.339, 1.261, 8.92], [1.712, -0.002, 9.728], [1.712, 2.525, 9.728], [3.326, 5.028, 9.727], [3.327, 2.519, 9.727], [1.308, 2.523, 11.052], [1.31, 5.029, 11.053], [3.728, 5.028, 11.052], [3.73, 2.523, 11.052], [0.001, 3.777, 11.722], [2.519, 2.406, 12.657], [2.519, 5.146, 12.657], [0.002, 1.261, 13.061], [5.037, 3.777, 13.93], [1.301, 1.258, 15.088], [3.737, 1.258, 15.088], [2.52, 3.777, 15.002], [0.002, 3.778, 16.272], [5.038, 1.26, 17.35], [2.52, 0.027, 17.351], [2.52, 2.492, 17.35], [5.037, 3.778, 18.427], [1.301, 1.261, 19.612], [3.738, 1.261, 19.613], [2.52, 3.779, 19.699]]}}], "notes_on_the_results": {"notes": ["the search could add or remove atoms at the chemical potentials given, as if from a reservoir, and the interface energy includes what that gained; had the two crystals been their only source, with pure elements left over, the same cells would give −4.43 J/m², or less if those elements reacted in turn"]}, "run_times": ["structure search with the learned potential PET-MAD (117 atoms): 898 s on 16 vCPUs (AMD EPYC).", "r²SCAN relaxation in our DFT code (117 atoms): 410 s on 16 vCPUs (AMD EPYC).", "r²SCAN single point in our DFT code (117 atoms): 350 s on 16 vCPUs (AMD EPYC)."]}